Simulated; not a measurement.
{"formula": "CaMg14VO16", "space_group": "P4/mmm", "property": "effective masses", "method": {"name": "r²SCAN+U without spin–orbit coupling or phonons, as the bare bands' conductivity masses, averaged over each edge's carriers at 300 K", "program": "The DFT code and BoltzTraP2 26.3.1"}, "notes": ["A carrier's mass is the harmonic mean over directions.", "The distance to the next band is the least at one k-point, among the states within 0.1 eV of the edge.", "The masses are averaged over magnetic domains.", "The moments are held in their order, which a real crystal may have lost at 300 K. Another order, even of nearly the same energy, can halve or double a heavy mass.", "Values are capped at 50 mₑ. A heavier mass is only rough, and the interpolation's noise can make it far too light.", "The calculated cell is nearly 32 copies of a smaller one. That folds the bands, so the next band can be the same one, brought from another wavevector.", "These masses can depend strongly on the U, and with the same U two codes differed by a quarter in one of our tests. Real carriers in such a crystal may hop as small polarons, which are left out.", "The remaining notes are on the crystal's structure and ground state.", "In our tests on oxides, the gap in r²SCAN with a U missed measured ones by 0.5 eV on average, and was about as often too wide as too narrow.", "r²SCAN+U can choose the wrong magnetic order, or give one to a crystal that really has none."], "caution": "Some of these results are doubtful; see the notes after them.", "structure": {"cell": {"a": 8.511, "c": 4.276}, "sites": [["Ca", "1a", 0, 0, 0], ["Mg", "2f", 0, 0.5, 0], ["Mg", "4j", 0.2529, 0.2529, 0], ["Mg", "4m", 0.2559, 0, 0.5], ["Mg", "4o", 0.2497, 0.5, 0.5], ["V", "1c", 0.5, 0.5, 0], ["O", "1b", 0, 0, 0.5], ["O", "1d", 0.5, 0.5, 0.5], ["O", "2e", 0, 0.5, 0.5], ["O", "4k", 0.2504, 0.2504, 0.5], ["O", "4l", 0.2633, 0, 0], ["O", "4n", 0.2475, 0.5, 0]], "relaxed_in": "r²SCAN+U (U = 1 eV on V)", "starting_structure": "a calculated one from the Materials Project"}, "values": {"electron_mass_mₑ": 0.37, "electron_density_of_states_mass_mₑ": 0.37, "effective_density_of_conduction_states_at_300_K_per_cm3": 5.6e+18, "distance_to_the_next_conduction_band_of_its_spin_eV": 1.42, "hole_mass_mₑ": "over 50", "hole_masses_by_direction_mₑ": {"in the ab plane": "over 50", "along c": "over 50"}, "hole_density_of_states_mass_mₑ": 36, "effective_density_of_valence_states_at_300_K_per_cm3": 5.3e+21, "distance_to_the_next_valence_band_of_its_spin_eV": 0.0}, "ground_state": {"method": "r²SCAN+U", "program": "dft", "energy_above_hull_meV_per_atom": 43, "magnetic_order": "antiferromagnetic"}, "notes_on_the_results": {"notes": ["Holes: 180 mₑ in the ab plane and 65 along c, with a harmonic mean of 110. Their density-of-states mass, with all bands and valleys, is 35.6 mₑ. At the edge's own wavevector, the next band of its spin lies 0.01 eV lower. Among the states within 0.1 eV of the edge, that vertical distance falls to zero.", "The interpolation failed our checks on a uniform k-mesh of 90 points, so these masses are from one of 256, with any finer points near the band edges.", "The remaining notes are on the crystal's structure and ground state.", "The lowest calculated mixture of competing phases rests on the fitted energy of V, with which that metal's compounds are usually off by 0.1 eV for each of its atoms, and seldom by over 0.3. Alloys and other metal-rich compounds of V are left out in r²SCAN+U, and one of them might lower the mixture."], "on_the_method": {"known_error": "We have no test on magnets or on bands as narrow as its holes', whose masses depend strongly on the functional and the U, and whose real carriers often hop as small polarons."}}, "run_times": {"this_property": ["r²SCAN+U single point with band energies, 14 runs (64 atoms, 72 k-points, spin-polarised): from 27 s (bands at 1 k-point) to 7.8 min (bands at 320 k-points) on 16 vCPUs (AMD EPYC), summing to 46 min.", "BoltzTraP2, band interpolation and Boltzmann transport, 2 runs (64 atoms, 8 bands): 7 s (172 irreducible k-points) and 16 s (470 irreducible k-points) on 4 vCPUs.", "Together these used 12 vCPU-hours."]}}